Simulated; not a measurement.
{"formula": "C16H30CrO4P2", "space_group": "P-1", "property": "Bader charges", "method": {"name": "r²SCAN+rVV10, with Bader's analysis of the density", "program": "our DFT code", "known_error": "In our tests on over 100 crystals, our DFT code's and VASP's mean charges of an element differed by 0.01 e in the median, and by about 0.3 e at most, in perchlorates, where our DFT code's match a calculation with all the electrons."}, "notes": ["Sites are numbered by element in the order of the structure's list, and are given only where an element's atoms differ by 0.05 e or more.", "A Bader charge is not an oxidation state: in a salt it's usually smaller, and in an alloy it also counts how the atoms share the space.", "Our own script averages the atoms' charges, and gives any maximum of the density on a bond between two like atoms of a non-metal or metalloid to those atoms.", "The remaining notes are on the crystal's structure and ground state.", "In a crystal of molecules, the gap in r²SCAN+rVV10 was typically 35 to 45% narrower than by G₀W₀ in our tests."], "values": {"mean_charges_e": {"Cr": 1.09, "H": 0.02, "C": -0.01, "P": 1.68, "O": -1.23}, "charges_of_unlike_sites_e": {"H1": 0.03, "H2": 0.03, "H3": 0.03, "H4": 0.01, "H5": 0.03, "H6": 0.0, "H7": 0.03, "H8": 0.03, "H9": 0.0, "H10": 0.04, "H11": -0.01, "H12": 0.02, "H13": 0.02, "H14": 0.03, "H15": 0.02, "C1": 0.85, "C2": -0.58, "C3": 0.84, "C4": -0.01, "C5": -0.01, "C6": -0.58, "C7": -0.01, "C8": -0.58}, "mean_basin_volumes_Å3": {"Cr": 8.4, "H": 6.6, "C": 10.0, "P": 10.5, "O": 19.8}}, "structure": {"cell": {"a": 7.323, "b": 7.515, "c": 9.07, "alpha": 108.55, "beta": 96.24, "gamma": 91.55}, "sites": [["Cr", "1a", 0, 0, 0], ["H", "2i", 0.0139, 0.2243, 0.4014], ["H", "2i", 0.0844, 0.7525, 0.2812], ["H", "2i", 0.1063, 0.404, 0.3436], ["H", "2i", 0.122, 0.9456, 0.4568], ["H", "2i", 0.2174, 0.4611, 0.6245], ["H", "2i", 0.2619, 0.7549, 0.4307], ["H", "2i", 0.3032, 0.237, 0.583], ["H", "2i", 0.3024, 0.39, 0.0479], ["H", "2i", 0.3502, 0.5167, 0.2488], ["H", "2i", 0.3859, 0.8342, 0.2049], ["H", "2i", 0.4069, 0.4077, 0.5175], ["H", "2i", 0.4412, 0.0106, 0.3861], ["H", "2i", 0.4948, 0.1304, 0.0913], ["H", "2i", 0.4697, 0.527, 0.869], ["H", "2i", 0.4648, 0.7445, 0.7082], ["C", "2i", 0.081, 0.7576, 0.9533], ["C", "2i", 0.1436, 0.2851, 0.3832], ["C", "2i", 0.1548, 0.0492, 0.8663], ["C", "2i", 0.1901, 0.8423, 0.3699], ["C", "2i", 0.2752, 0.3506, 0.5348], ["C", "2i", 0.3259, 0.9377, 0.2984], ["C", "2i", 0.4022, 0.4125, 0.1514], ["C", "2i", 0.4353, 0.2306, 0.1872], ["P", "2i", 0.2251, 0.1106, 0.2138], ["O", "2i", 0.1311, 0.6067, 0.9212], ["O", "2i", 0.251, 0.0768, 0.7815]], "relaxed_in": "r²SCAN+rVV10", "starting_structure": "a measured one from the Crystallography Open Database"}, "ground_state": {"method": "r²SCAN+rVV10", "program": "our DFT code", "energy_above_hull_meV_per_atom": 162, "magnetic_order": "none"}, "notes_on_the_results": {"notes": ["The remaining notes are on the crystal's structure and ground state.", "Its volume ends 6% smaller than in the measured structure from which it began. The calculation leaves out thermal and zero-point expansion."]}, "run_times": {"this_property": ["Our DFT code, r²SCAN+rVV10 single point with Bader charges (53 atoms, 96 k-points): 28 s on 16 vCPUs (AMD EPYC)."]}}